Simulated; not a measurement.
{"formula": "TiV2Ir", "space_group": "P4_2/mmc", "property": "Mössbauer parameters", "of": {"nucleus": "193Ir"}, "method": {"name": "r²SCAN", "program": "dft", "known_error": "These runs use the DFT code's usual PAW data, as the ground state did."}, "notes": ["The hyperfine field rests on the calculated magnetic order, leaves out its orbital and dipolar parts, which can be as large, and isn't given as a value. It has hardly been tested at this nucleus, and may be several times off.", "Spin–orbit coupling is left out, which can move the gradients at and beside Ir. In our tests it moved some heavy elements' by next to nothing, and Bi's in Bi₂Se₃ by over half.", "The gradients are those of the magnetic state, whose order, uneven filling of the orbitals or slight distortion can give a site a gradient or an asymmetry that the structure's symmetry forbids."], "caution": "The crystal's structure or ground state is in some doubt; see the notes after the results.", "structure": {"cell": {"a": 4.8, "c": 4.902}, "sites": [["Ti", "2e", 0, 0, 0.25], ["V", "4k", 0.2524, 0.5, 0.5], ["Ir", "2c", 0, 0.5, 0]], "relaxed_in": "r²SCAN", "starting_structure": "a calculated one from the Open Quantum Materials Database"}, "values": {"sites": {"Ir": {"isomer_shift_mm_per_s": 2.29, "quadrupole_splitting_mm_per_s": -1.15, "Vzz_1e21_V_per_m2": -7.47, "asymmetry": 0.03, "Vzz_axis": "at right angles to c", "contact_hyperfine_field_T": null}}}, "ground_state": {"method": "r²SCAN", "program": "dft", "energy_above_hull_meV_per_atom": 43, "magnetic_order": "antiferromagnetic", "kind_of_order_is_decided_in_this_method": false}, "notes_on_the_results": {"notes": ["The parameters are for atoms at rest. Velocities are for the γ ray of 73 keV. The splitting has the sign of eQVzz, for the ground level's tabulated quadrupole moment Q of +751 mb (Stone, IAEA, INDC(NDS)-0833, 2021).", "At Ir the calculation gives a contact hyperfine field of zero.", "By Löwdin's projections in the DFT code, Ir's d orbitals hold 7.90 electrons, and dxy + dx²−y² − (dxz + dyz)/2 − dz² is +0.01, with z along the axis of Vzz. These counts move charge from anions to cations, so they compare only between sites with like neighbours, and to about 0.03 electron. A positive imbalance makes Vzz more positive, but uneven p orbitals, which aren't counted, often outweigh it.", "The isomer shift is against Ir metal, from the density at the nucleus by a straight line that is fitted to the measured shifts of 7 sites. So few sites make the known error itself unsure, and five of them are complex ions, which we calculated in salts of our own choice.", "The remaining notes are on the crystal's structure and ground state.", "The magnetic order is undecided, since the lowest states are too close to rank with confidence. Only some starts reach its moments, and DFT often gives such a metal moments that the real one lacks, so this one's may not be real."]}, "run_times": {"this_property": ["r²SCAN single point with electric field gradients (16 atoms, 882 k-points, spin-polarised): 2.1 min on 16 vCPUs (Intel Xeon).", "r²SCAN single point with electric field gradients on a coarser k-mesh as a check (16 atoms, 384 k-points, spin-polarised): 1.9 min on 4 vCPUs (Intel Xeon).", "r²SCAN single point (16 atoms, 350 k-points, spin-polarised): 29 s on 16 vCPUs (AMD EPYC).", "Together these used 49 vCPU-minutes."]}}